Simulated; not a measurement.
{"formula": "GeV2I6", "space_group": "C2/m", "property": "relaxed structure and formation energy", "method": {"name": "r²SCAN+U+rVV10 (U = 1 eV on V)", "program": "our DFT code", "known_error": "On oxides and halides with a U in our tests, it missed measured formation enthalpies by 0.03 eV per atom and volumes by 2% on average. Its competing phases and elements may have used any of our builds. Put on one zero, their energies agreed within 0.13 meV per atom in nine of ten, but about one magnetic run in fifty ended in another state."}, "notes": ["A learned potential took the relaxation's first steps, and DFT finished it. No distortion of lower symmetry was looked for, except any that an order of spins or orbitals brings, so the crystal may be unstable against one.", "The values with spin–orbit coupling rest on a further run, with no atom moved and the spins started along c. All the others leave it out. In our tests on six compounds, our DFT code and VASP differed by 0.01 eV per atom on average in the coupling's effect on the formation energy.", "The hull is built from a list of measured and predicted phases of these elements, in the same method. Most of those were relaxed by a learned potential and then loosely by DFT, which in a few left the potential's cell as it was.", "The energies of the metals with a U, and of O₂, F₂ and Cl₂, each have a shift that is fitted to measured formation enthalpies.", "A label such as I1 counts that element's sites, in the structure's order.", "Our list of phases has no other structure of this formula, so none was compared.", "In our tests on five chlorides and bromides, the gap in r²SCAN with a U was up to 1.5 eV too narrow.", "r²SCAN+U+rVV10 can choose the wrong magnetic order, or give one to a crystal that really has none."], "caution": "Some of these results are doubtful; see the notes after them.", "values": {"formation_energy_eV_per_atom": -0.614, "energy_above_hull_meV_per_atom": 5, "band_gap_eV": 2.19, "gap_is_direct": false, "least_direct_gap_eV": 2.22, "density_g_per_cm3": 5.13, "volume_Å3_per_atom": 33.69, "magnetic_order": "ferromagnetic", "kind_of_order_is_decided_in_this_method": false, "net_moment_μB_per_formula_unit": 6.0, "formation_energy_with_spin_orbit_eV_per_atom": -0.596, "band_gap_with_spin_orbit_eV": 2.13, "dimensions_of_bonding": 2, "is_polar": false, "nearest_neighbours_Å": {"V–I": 2.87, "Ge–I": 2.98}, "neighbours": {"Ge": "6 I at 2.98 Å [GeI₆ octahedron]", "V": "6 I (3 at 2.87 and 3 at 2.88 Å) [VI₆ octahedron]", "I1": "2 V at 2.88 Å and 1 Ge at 2.98 Å", "I2": "3 V at 2.87 Å", "I3": "1 V at 2.88 Å and 2 Ge at 2.98 Å"}, "lowest_mixture_of_other_formulas": [{"formula": "VI2", "space_group": "P-3m1", "share_of_atoms": 0.667, "formation_energy_eV_per_atom": -0.774, "structure_is_from": "the Materials Project"}, {"formula": "GeI2", "space_group": "R-3m", "share_of_atoms": 0.333, "formation_energy_eV_per_atom": -0.307, "structure_is_from": "the Materials Project"}], "energy_above_that_mixture_meV_per_atom": 5}, "structure": {"cell": {"a": 15.392, "b": 4.137, "c": 9.883, "beta": 105.52}, "sites": [["Ge", "2a", 0, 0, 0], ["V", "4i", 0.3328, 0, 0.6655], ["I", "4i", 0.0341, 0, 0.3113], ["I", "4i", 0.3006, 0, 0.3661], ["I", "4i", 0.3565, 0, 0.9641]], "relaxed_in": "r²SCAN+U+rVV10 (U = 1 eV on V)", "before_relaxation": {"source": "a calculated one from the Alexandria database", "space_group": "C2/m", "cell": {"a": 16.363, "b": 4.163, "c": 10.25, "beta": 108.7}, "sites": [["Ge", "2a", 0, 0, 0], ["V", "4i", 0.332, 0, 0.6644], ["I", "4i", 0.044, 0, 0.3086], ["I", "4i", 0.2925, 0, 0.3736], ["I", "4i", 0.361, 0, 0.9543]]}}, "notes_on_the_results": {"notes": ["Through its 6 I, Ge shares edges with 2 Ge and 4 V. Through its 6 I, V shares edges with 2 Ge and 4 V.", "The strongest bonds, judged by their lengths, form layers, and the shortest contact between those is I–I at 4.10 Å.", "The formation energy is relative to diamond Ge, V's fitted energy and solid I₂.", "The magnetic order is undecided, since the lowest states are too close to rank with confidence.", "The gap depends on the order: in r²SCAN+U+rVV10 and on the same k-points, another state, with opposed spins and no net moment, has a gap that is 0.14 eV wider.", "Occupations of the d shells' natural orbitals, out of 1 for each spin, with U = 1 eV on V: V, majority 0.99 × 3, 0.20, 0.19 and minority 0.13 × 2, 0.03 × 3.", "The band gap is indirect, from a point near k = (0.02, 0.21, −0.48) to the zone-boundary point k = (1, 0, −0.5). Both edges of the gap belong to the majority spin. The least direct gap within one spin lies at the zone-boundary point k = (1, 0, −0.5). Here k is in the reciprocal axes of the conventional cell."]}, "run_times": {"relaxation_and_ground_state": ["The learned potential PET-OMat, first guess at the structure, which DFT may not use (9 atoms): 9 s on 4 vCPUs (AMD EPYC).", "Our DFT code, r²SCAN+U+rVV10 single point, 16 runs: from 8 s (9 atoms, 25 k-points, light settings) to 41 s (9 atoms, 60 k-points, spin-polarised, light settings) on 4 vCPUs, summing to 4.8 min.", "Our DFT code, r²SCAN+U+rVV10 single point, 10 runs (spin-polarised, light settings): from 7 s (18 atoms, 12 k-points) to 16 s (18 atoms, 40 k-points) on 16 vCPUs (Intel Xeon), summing to 1.8 min.", "Our DFT code, r²SCAN+U+rVV10 relaxation, 6 runs (spin-polarised): from 9 s (9 atoms, 36 k-points, 2 steps) to 69 s (36 atoms, 40 k-points, 4 steps) on 16 vCPUs (Intel Xeon), summing to 3.1 min.", "Our DFT code, r²SCAN+U+rVV10 single point with band energies, 3 runs (9 atoms, 160 k-points, spin-polarised): from 24 s (bands at 54 k-points) to 40 s (bands at 15 k-points) on 16 vCPUs (Intel Xeon), summing to 96 s.", "Our DFT code, r²SCAN+U+rVV10 single point with band energies (9 atoms, 25 k-points, bands at 16 k-points, spin-polarised): 17 s on 4 vCPUs (AMD EPYC).", "Our DFT code, r²SCAN+U+rVV10+SOC single point with band energies (9 atoms, 25 k-points, bands at 16 k-points): 24 s on 16 vCPUs (Intel Xeon).", "Together these used 2.2 vCPU-hours."]}}